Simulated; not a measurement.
{"step": "CC(O)CCHO* → CC(O)CCO* + H*", "face": "Ir(100)", "about": "Part of a network of reactions for the thermal atomic layer deposition of Ir on itself. The slab was cut from the crystal at rev-vdW-DF2's lattice (a = 3.859 Å), and is 7.7 Å thick, with its lowest 60% of atoms held. In rev-vdW-DF2 its surface energy is 22% above that of the lowest face that was tried, (111). In rev-vdW-DF2's tests of this slab with Cl, CO and an adatom, a finer k-mesh than the energies' moved an energy of adsorption by up to 0.009 eV (0.5%), a wider cell (where the site was the same) by 0.02 eV (0.9%), and more held layers by 0.06 eV (3.3%), where the percentages are of those energies' mean size. This face is as it was cut. A real clean Ir(100) takes on a denser, nearly hexagonal top layer, which many adsorbates undo, and which wasn't calculated.", "method": "Plane-wave PAW DFT in our DFT code. rev-vdW-DF2 made the structures and vibrations, from starts that learned potentials proposed, and r²SCAN+rVV10, optB88-vdW and RPBE are single points on those structures. optB88-vdW is close kin to rev-vdW-DF2, so their agreement shows little, and RPBE has no dispersion, so it binds large fragments too weakly. A star marks what is adsorbed. Each fragment is alone in its cell on a clean face, where a film that grows is crowded and rough. Energies are electronic, with no zero-point energy unless they say so. The slab is Ir80, with its lowest 48 atoms held, in a cell of 1.19 nm² by 25 Å, with a dipole correction. Its k-mesh is 2×2 shifted for structures and 3×3 shifted for energies, which are extrapolated from a Gaussian smearing of 0.2 eV. Each energy had a search for lower electronic states. rev-vdW-DF2's also tested for a magnet, and the other methods have spin only where it found one. Wavenumbers are with the slab held still, so by the reduced mass the stretch of a bond to one of its atoms is too low, by up to about half where that atom is much the lighter. Reactants and products are each at their lowest found, and apart, from runs that aren't among those timed here. Atoms count as bonded within 1.22 times the sum of their covalent radii plus 0.1 Å, and hollows of different stacking aren't told apart.", "search": "The learned potential PET-MAD began 18 scans and 40 guesses with the bonds half made, and refined the lowest, which it also tried at 24 other places. Another learned potential climbed from 32 copies of the lowest tops. DFT tried 1 of the lowest paths, and a lower one may exist. Moves between sites and conformers are taken to be faster than the step. One calculator jumped between all these structures, which is the likely cause of any warning on its trajectory's energy.", "known_errors": ["Against 15 barriers of small molecules on Ru, Rh, Ir and NiAl, derived from measurements (three are those of functionals that match molecular beams, one of them RPBE), the mean absolute error was 0.41 eV (46% of the mean size) in rev-vdW-DF2, 0.50 (55%) in r²SCAN+rVV10, 0.35 (39%) in optB88-vdW and 0.16 (18%) in RPBE. On average rev-vdW-DF2 put the 7 from the gas 0.56 eV (77%) too low, the 5 splittings on the surface 0.29 eV (31%) too low and the 3 recombinations 0.28 eV (22%) too high. In rev-vdW-DF2, 29 differences between them of over 0.2 eV (0.87 on average) were 58% off, and 86% had the right sign. So rev-vdW-DF2 missed our pass mark (0.2 eV and 25%, with differences under 50% off and 85% right in sign). RPBE met it. Trends between faces are barely tested. No measured case had a halogen, a precursor or a large ligand, or was on Mo or a silicide.", "A random 162 steps were searched again on PET-MAD alone, about three times as hard and from another seed. In rev-vdW-DF2 its top was over 0.1 eV lower (about 14% of a typical barrier) in 24, and that much higher in 11. Only 10 of the lower ones were converged saddles that lead to the products, and those were at most 0.5 eV lower.", "As a test of the program alone, VASP made r²SCAN+rVV10 single points on the same structures for 1099 steps of smaller fragments without spin. Its barriers differed from our DFT code's by a mean 0.004 eV (0.6% of their mean size), and by at most 0.03."], "outcome": "The top is a saddle that was converged on DFT's forces, with a negative curvature along its mode. DFT relaxations from its two sides gave the structures before and after it. Those could stop at 0.05 eV/Å, so either may be a shelf and no true minimum.", "top_above_the_reactants_eV": {"rev-vdW-DF2": 1.06, "r²SCAN+rVV10": 1.15, "optB88-vdW": 1.15, "RPBE": 0.96, "range": "0.19 eV, 18% of their mean size (0.09 eV without RPBE)"}, "reaction_energy_eV": {"rev-vdW-DF2": 0.15, "r²SCAN+rVV10": 0.23, "optB88-vdW": 0.19, "RPBE": -0.08, "range": "0.31 eV, 191% of their mean size (0.08 eV without RPBE)", "signs": "differ, but only by RPBE's"}, "rates": {"about": "By transition-state theory, at kT/h over the highest in free energy of the top and the two sides, with no tunnelling, diffusion or count of equivalent paths. Where two fragments meet, a constant is per site, and is to be multiplied by both coverages. The adsorbate's atoms vibrate harmonically on a rigid slab, with imaginary modes and those under 50 cm⁻¹ raised to that, which understates the entropy of what is loosely bound.", "°C": [200, 300, 400], "forward": {"rev-vdW-DF2_zero_point_change_to_the_top_eV": -0.18, "rev-vdW-DF2_prefactor_over_the_top_at_300_°C_per_s": "1.8e+13", "log10_rate_constant_per_s": {"rev-vdW-DF2": [3.7, 5.5, 6.7], "r²SCAN+rVV10": [2.8, 4.7, 6.0], "optB88-vdW": [2.8, 4.7, 6.0], "RPBE": [4.8, 6.4, 7.5], "range": [2.0, 1.7, 1.5], "range_without_RPBE": [0.9, 0.8, 0.7]}}, "backward": {"rev-vdW-DF2_zero_point_change_to_the_top_eV": -0.01, "rev-vdW-DF2_prefactor_over_the_top_at_300_°C_per_s": "2.2e+12", "log10_rate_constant_per_s": {"rev-vdW-DF2": [2.7, 4.4, 5.6], "r²SCAN+rVV10": [2.6, 4.3, 5.5], "optB88-vdW": [2.2, 4.0, 5.2], "RPBE": [1.4, 3.3, 4.7], "range": [1.3, 1.1, 0.9], "range_without_RPBE": [0.5, 0.4, 0.4]}}}, "in_rev-vdW-DF2": {"apart": {"CC(O)CCHO*": "C to 2 Ir (×2); C to 1 Ir; O to 2 Ir", "CC(O)CCO*": "C to 2 Ir (×2); C to 1 Ir", "H*": "H to 2 Ir"}, "along_the_path": {"before": {"eV_against_the_top_on_the_structures_mesh": -0.91, "parting_C5–H6_Å": 1.1, "bonded": "C to 2 Ir (×2); O to 1 Ir"}, "top": {"eV_against_the_top_on_the_structures_mesh": 0.0, "parting_C5–H6_Å": 1.42, "bonded": "C to 2 Ir (×3); H to 1 Ir; O to 1 Ir"}, "after": {"eV_against_the_top_on_the_structures_mesh": -0.64, "parting_C5–H6_Å": 2.9, "bonded": "C to 2 Ir (×3); H to 2 Ir; O to 1 Ir"}}, "at_the_top": {"bonds_to_the_slab_Å": {"C1–Ir(s)": [1.96, 1.96], "C4–Ir(s)": [2.06, 2.08], "C5–Ir(s)": [2.25, 2.3], "H6–Ir(s)": [1.71], "O7–Ir(s)": [2.16]}, "own_bonds_Å": {"C1–C2": 1.54, "C2–O3": 1.21, "C2–C4": 1.51, "C4–C5": 1.49, "C5–O7": 1.27}, "bader_charge_e": -0.89, "bader_charges_e": {"C1": -0.34, "C2": 1.08, "O3": -1.05, "C4": -0.27, "C5": 0.65, "H6": 0.01, "O7": -0.97}, "work_function_eV": {"clean": 5.81, "with_it": 6.24}, "d_band_centre_of_the_bonded_atoms_when_clean_eV": -2.02, "largest_move_of_a_slab_atom_Å": 0.17, "wavenumbers_cm-1": "581i 66 139 208 236 275 315 350 432 459 549 588 689 724 763 819 932 1045 1350 1682 1726", "structure_Å": "C1 0.00 0.00 1.32; C2 0.02 1.15 2.33; O3 0.05 1.05 3.53; C4 -0.03 2.39 1.47; C5 0.06 3.87 1.64; H6 -1.21 4.48 1.79; O7 0.96 4.55 2.22; Ir(s) 1.37 -0.73 0.12; Ir(s) -1.37 -0.73 0.12; Ir(s) 1.41 2.01 0.01; Ir(s) -1.43 2.01 0.01; Ir(s) 1.47 4.76 0.13; Ir(s) -1.43 4.73 0.11"}}, "run_times": ["a search for a fragment's poses with the learned potential PET-MAD (87 atoms): 737 s on 16 vCPUs (AMD EPYC).", "a search for a step's saddles with the learned potential PET-MAD (87 atoms): 1,165 s on 16 vCPUs (Intel Xeon).", "rev-vdW-DF2 search for a saddle and its ends in our DFT code, with the learned potential PET-MAD choosing the steps (87 atoms): 594 s on 16 vCPUs (AMD EPYC).", "rev-vdW-DF2 relaxation of a slab in our DFT code (80 atoms): 58 s on 16 vCPUs (Intel Xeon).", "rev-vdW-DF2 single point on a slab in our DFT code, with a search for lower electronic states, 3 runs (80 to 87 atoms): 29 to 641 s each on 16 vCPUs (AMD EPYC).", "r²SCAN+rVV10 single point on a slab in our DFT code, with a search for lower electronic states, 2 runs (80 to 87 atoms): 193 to 305 s each on 16 vCPUs (AMD EPYC, Intel Xeon).", "optB88-vdW single point on a slab in our DFT code, with a search for lower electronic states, 2 runs (80 to 87 atoms): 49 to 81 s each on 16 vCPUs (AMD EPYC, Intel Xeon).", "RPBE single point on a slab in our DFT code, with a search for lower electronic states, 2 runs (80 to 87 atoms): 56 to 68 s each on 16 vCPUs (AMD EPYC, Intel Xeon).", "searches for saddles and their ends with a learned potential, and not DFT (87 atoms): 38 s on one shared H100.", "rev-vdW-DF2 force constants of an adsorbate by finite differences in our DFT code, 2 runs (87 atoms): 540 to 891 s each on 16 vCPUs (AMD EPYC, Intel Xeon)."]}